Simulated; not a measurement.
{"formula": "CsRb2LaI6", "space_group": "R3", "property": "orbital make-up of the electronic states", "method": {"name": "r²SCAN+rVV10, with Löwdin's projections of the states", "program": "our DFT code", "known_error": "In our tests on 61 crystals, our DFT code and VASP agreed within 0.05 eV on a centre and 1 point on a share nine times in ten, but another choice of orbitals often changes a share by 10 to 60% of itself, and typically moves a centre by 0.1 eV, or by 0.3 for an early metal's d and 0.7 for a metal's p."}, "notes": ["Our DFT code projects the states on free atoms' orbitals, made orthogonal by Löwdin's method, and our own script averages over energy, so counts and shares are approximate.", "A shell's centre is the mean energy of the middle 80% of its filled states, over all its element's atoms, and its marks are the means around their 10% and 90% points. Its count includes its share of the bonds, so a formally empty shell has one too.", "Energies are from the valence-band top, and states are counted down to −12 eV, or −17 for Cs 5p, Rb 4p, La 5d and I 5p. A shell may have gaps between its marks, so its centre is a mean and needn't be a level. Weight in a distant band can pull a mark far out, and the centre too.", "The shares of the highest filled and the lowest empty state are means over any states that are degenerate with them. Those within 0.3 eV can differ, since a flatter band nearby can outweigh that state.", "The rest of the states lies in shells that aren't named, such as most elements' outer s, or in no orbital, as between the atoms. Most metals' empty p shells aren't projected on, so their neighbours' counts and shares take in part of that weight.", "The empty d shell of Cs isn't projected on, so the other atoms' shares take in part of that weight.", "The d shell of La is wide enough to take in part of the neighbours' states, so its weight in the filled states can be too high.", "The f shell of La is empty in the free atom, so its count is mixed in from other states, and its weight in the filled states depends much on the projection.", "r²SCAN puts the empty f levels of La too low, so their share of the lowest empty states can be too high.", "These states are calculated without spin–orbit coupling, which would split Cs 5p, I 5p and Rb 4p.", "The remaining notes are on the crystal's structure and ground state.", "The gap of a halide in r²SCAN+rVV10 is typically 25 to 35% too narrow, by our tests.", "With spin–orbit coupling a gap in r²SCAN+rVV10 is usually too narrow, so it needn't be nearer the real one than the gap without."], "values": {"filled_shells": {"Cs 5p": {"electrons_per_atom": 6.0, "centre_eV": -6.96, "lower_mark_eV": -7.0, "upper_mark_eV": -6.9}, "Rb 4p": {"electrons_per_atom": 6.0, "centre_eV": -9.52, "lower_mark_eV": -9.7, "upper_mark_eV": -9.4}, "La 5d": {"electrons_per_atom": 1.7, "centre_eV": null, "lower_mark_eV": null, "upper_mark_eV": -0.8}, "La 4f": {"electrons_per_atom": 0.2, "centre_eV": -0.39, "lower_mark_eV": -1.9, "upper_mark_eV": -0.1}, "I 5p": {"electrons_per_atom": 5.6, "centre_eV": -0.68, "lower_mark_eV": -1.4, "upper_mark_eV": -0.1}}, "shares_within_0.3_eV_of_the_valence_band_top_percent": {"I 5p": 97, "La 4f": 1, "the rest": 2}, "shares_within_0.3_eV_of_the_conduction_band_bottom_percent": {"La 4f": 97, "I 5p": 1, "the rest": 1}, "shares_of_the_highest_filled_state_percent": {"I 5p": 96, "La 4f": 2, "the rest": 1}, "shares_of_the_lowest_empty_state_percent": {"La 4f": 99, "the rest": 1}}, "structure": {"cell": {"a": 9.091, "c": 22.452}, "sites": [["Cs", "3a", 0, 0, 0], ["Rb", "3a", 0, 0, 0.2076], ["Rb", "3a", 0, 0, 0.7303], ["La", "3a", 0, 0, 0.5185], ["I", "9b", -0.0164, 0.7198, 0.6074], ["I", "9b", 0.0616, 0.3543, 0.1086]], "relaxed_in": "r²SCAN+rVV10", "starting_structure": "a calculated one from the Alexandria database"}, "ground_state": {"method": "r²SCAN+rVV10", "program": "our DFT code", "energy_above_hull_meV_per_atom": 78, "magnetic_order": "none"}, "notes_on_the_results": {"notes": ["Part of La 5d lies far down, among the s bands, which pull its lower mark down to −9.3 eV, and can pull its centre too, which comes out at −1.82 eV, so neither is given as a value.", "The highest energy at which Cs 5p holds most of the states is −6.90 eV, and the next band begins 5.15 eV above that. The highest energy at which Rb 4p holds most of the states is −9.40 eV, and the next band begins 2.40 eV above that."]}, "run_times": {"this_property": ["Our DFT code, r²SCAN+rVV10 single point with density of states (10 atoms, 4×4×4 k-mesh, 8×8×8 k-mesh for the density of states): 2.0 min on 16 vCPUs (Intel Xeon)."]}}